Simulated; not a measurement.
{"formula": "LiSrAl3N4", "space_group": "P-1", "property": "relaxed structure and ground state", "method": {"name": "revPBE", "program": "dft", "in_general": "The crystal is relaxed with density functional theory in a plane-wave PAW code, using revPBE, a GGA functional, with spin. DFT starts from a learned potential's guess (PET-MAD or PET-OMat) where that lies near the starting structure, and from the starting structure too where the guess goes far. A few collinear magnetic orders are tried wherever a moment survives, and the relaxation keeps the starting symmetry unless such an order lowers it. All this is at 0 K, for perfectly ordered crystals, without zero-point energy, spin–orbit coupling, a Hubbard U or long-range dispersion forces."}, "values": {"volume_Å3_per_atom": 11.96, "density_g_per_cm3": 3.57, "formation_energy_eV_per_atom": -1.006, "band_gap_eV": 2.97, "least_direct_gap_eV": 3.2, "magnetic_order": "none"}, "structure": {"cell": {"a": 5.917, "b": 7.577, "c": 10.049, "alpha": 83.68, "beta": 76.84, "gamma": 79.61}, "sites": [["Li", "2i", 0.03, 0.1722, 0.3894], ["Li", "2i", 0.2861, 0.3217, 0.8555], ["Sr", "2i", 0.4745, 0.1166, 0.129], ["Sr", "2i", 0.495, 0.3661, 0.3736], ["Al", "2i", 0.0303, 0.9389, 0.1244], ["Al", "2i", 0.0524, 0.4537, 0.6235], ["Al", "2i", 0.0652, 0.7039, 0.8668], ["Al", "2i", 0.3226, 0.0568, 0.6005], ["Al", "2i", 0.324, 0.5601, 0.1018], ["Al", "2i", 0.3313, 0.7908, 0.3526], ["N", "2i", 0.1122, 0.4181, 0.2195], ["N", "2i", 0.126, 0.1451, 0.9963], ["N", "2i", 0.1513, 0.6313, 0.4714], ["N", "2i", 0.1606, 0.9094, 0.7389], ["N", "2i", 0.3004, 0.7909, 0.168], ["N", "2i", 0.3312, 0.295, 0.6434], ["N", "2i", 0.3364, 0.0218, 0.4122], ["N", "2i", 0.3503, 0.5695, 0.9073]], "relaxed_in": "revPBE", "starting_structure": "a calculated one from the Materials Project", "before_relaxation": {"space_group": "P-1", "cell": {"a": 5.885, "b": 7.531, "c": 9.998, "alpha": 83.58, "beta": 76.82, "gamma": 79.55}, "sites": [["Li", "2i", 0.0327, 0.1745, 0.3875], ["Li", "2i", 0.2906, 0.3201, 0.8559], ["Sr", "2i", 0.4762, 0.1165, 0.1283], ["Sr", "2i", 0.4975, 0.3653, 0.3737], ["Al", "2i", 0.0309, 0.9382, 0.1246], ["Al", "2i", 0.052, 0.4543, 0.6234], ["Al", "2i", 0.0642, 0.7037, 0.867], ["Al", "2i", 0.3211, 0.0572, 0.6], ["Al", "2i", 0.3244, 0.559, 0.1023], ["Al", "2i", 0.3319, 0.7915, 0.3521], ["N", "2i", 0.1137, 0.4163, 0.2202], ["N", "2i", 0.1263, 0.1449, 0.9961], ["N", "2i", 0.1512, 0.6319, 0.4711], ["N", "2i", 0.1591, 0.9097, 0.7389], ["N", "2i", 0.302, 0.7906, 0.1673], ["N", "2i", 0.3308, 0.2953, 0.644], ["N", "2i", 0.338, 0.0226, 0.4116], ["N", "2i", 0.3492, 0.5691, 0.9077]]}}, "notes_on_the_results": {"notes": ["Relaxed LiSrAl₃N₄: space group P-1, 36 atoms in the primitive cell, 11.96 Å³ per atom, 3.57 g/cm³", "Neighbours: Li1 and Li2 have 4 N (3 at 2.01 to 2.13 and 1 at 2.41 to 2.42 Å) [LiN₄, with angles of 88 to 123°]. Sr1 and Sr2 have 8 N at 2.67 to 3.04 Å [SrN₈ cube]. Al1 and Al4 have 4 N at 1.88 to 1.99 Å and 2 Al at 2.65 to 2.68 Å [AlN₄, with angles of 93 to 119°]. Al2, Al3, Al5 and Al6 have 4 N at 1.89 to 1.99 Å and 1 Al at 2.67 to 2.68 Å [AlN₄, with angles of 93 to 119°]. N1 and N5 have 3 Al at 1.89 to 1.92 Å, 1 Li at 2.41 to 2.42 Å and 2 Sr at 2.80 to 3.04 Å. N2, N3, N4, N6, N7 and N8 have 3 Al at 1.88 to 1.99 Å, 1 Li at 2.01 to 2.13 Å and 2 Sr at 2.67 to 2.93 Å. The shortest Li–Al distance is 2.75 Å, Sr–Al 3.13 Å, Sr–Sr 3.22 Å, Li–Li 3.25 Å and Li–Sr 3.26 Å.", "Formation energy: −1.006 eV per atom, from bcc Li (space group Im-3m), fcc Sr (space group Fm-3m, ferromagnetic in revPBE, unlike the real metal), fcc Al (space group Fm-3m) and N₂ molecules.", "Magnetism: no moments survive from a start with parallel spins.", "Band gap (revPBE): 2.97 eV, indirect, from a point near k = (0.12, 0.33, 0.49) to the zone-boundary point k = (0.5, 0.5, 0.5). The least direct gap is 3.20 eV, at a point near k = (0.22, 0.4, 0.54). Here k is in the reciprocal axes of the conventional cell."]}, "run_times": {"this_calculation": ["The learned potential PET-MAD, first guess at the structure, which DFT may not use (36 atoms): 16 s on 4 vCPUs (AMD EPYC).", "revPBE single point, 2 runs (36 atoms): 10 s (100 k-points) and 15 s (24 k-points, spin-polarised) on 16 vCPUs.", "revPBE relaxation (36 atoms, 24 k-points, 6 steps): 12 s on 16 vCPUs (AMD EPYC).", "revPBE single point with band energies, 3 runs (36 atoms, 24 k-points): from 7 s (bands at 39 k-points) to 45 s (bands at 113 k-points) on 16 vCPUs, summing to 64 s.", "Together these used 28 vCPU-minutes."]}}